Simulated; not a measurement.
{"material": "amorphous Si₁O₁.₇₁N₀.₁₉ on In₂AsP", "family": "amorphous insulators on silicon, germanium and other cubic channels", "design": {"channel": "In2AsP", "host": "Si", "guest": null, "share": 0.5, "nitrogen": 0.1}, "what": "one periodic stack of amorphous Si₁O₁.₇₁N₀.₁₉ and In₂AsP(001), with two interfaces", "formula": "In48As20N12O110P20Si58", "method": "A stack is periodic, with two abrupt interfaces on In₂AsP(001), and has no native oxide, interlayer, hydrogen or fixed charge. Both of the channel's faces end in In. The insulator has just enough extra anions to take the electrons of the faces' cut bonds. The channel is an unstrained, ordered cell of eight atoms, and not a random alloy. The insulator was melted and quenched between the faces by the learned potential PET-MAD, with every mass set to 25 u, under restraints that keep the channel whole, its back bonds free of anions, the anions apart and the film unpolarised. Then r²SCAN relaxed it for up to about eight steps at one k-point, with the channel's inner planes held, and lined up the two sides by the potentials at their atoms. The insulator's edges are medians over 6 cells of the glass alone, which PET-MAD quenched and r²SCAN relaxed. They are from PBE0 with 1/ε∞ of exact exchange, in one snapshot of PET-MAD's zero-point and 300 K vibrations. The channel's edges are HSE06's at r²SCAN's lattice, with the valence edge raised as spin–orbit coupling raises r²SCAN's. The code is our DFT code, but for the channel's lattice and spin–orbit shift and the glass's ε∞, which are VASP's.", "check_against_measurements": {"summary": "This method failed its check, against internal photoemission from one group on 12 channels and photoemission from seven groups on silicon. Between channels, a change in the insulator's conduction edge over the channel's valence edge was 0.68 eV off (root mean square), where 0.5 was allowed and predicting no change gives 0.70. A change of insulator was 0.69 eV off for electrons, against 0.64, and 0.87 for holes, against 0.92. Without silica, both were about twice as far off as predicting no change. Against internal photoemission, the conduction edges of insulators other than silica lay 0.5 eV too low on silicon, on average, and 0.5 eV too high on germanium. Barriers for holes were 0.7 eV too high on average, and Al₂O₃'s and HfO₂'s on silicon 0.9 to 2.3 eV too high. Nine of the alloy channels weren't compared, SiGe among them. The channel's gap, which the barrier for electrons subtracts, is unchecked, as are the density, the permittivity and the bonds.", "properties": {}}, "caveats": ["The potential feels no long-range field, and it sets where the ions near the interface end up, and so the interface's dipole. Melting eight pairs again in r²SCAN moved their mean barriers by up to 0.7 eV, and the standard errors leave that out.", "A stack has a gap if r²SCAN gives it over 0.3 eV at its one k-point. The others are averaged in, and the mean is unsound if they are the majority.", "By our own rule, a cell is partly crystallised if its cations' strongest Bragg peak is over half a perfect crystal's. Glassy ones have 0.15 to 0.4 of it, and some lie between.", "The hybrid's gaps of these glasses can miss those of real films by about 2 eV either way. Silica's is 9.9 eV against a measured 8.9 (Afanas'ev and Stesmans, 2000)."], "this_stack": {"electron_barrier_ev": 4.636, "hole_barrier_ev": 3.167, "r2scan_gap_at_one_k_point_ev": 0.593}, "mean_of_all_stacks": {"electron_barrier_ev": 4.874, "hole_barrier_ev": 2.929, "percent_with_a_gap": 50.0}, "partly_crystallised": false, "strongest_bragg_peak_of_the_cations": 0.182, "mean_atom_of_the_channel_faces": {"bonds_to_insulator_anions": 2.25, "bonds_to_insulator_cations": 0.125, "bonds_along_the_face": 0.0, "share_with_under_four_bonds": 0.0}, "largest_force_left_ev_angstrom": 0.396, "quench_ps": 13.8, "structure_from_learned_potential": {"lattice_angstrom": [[12.012, 0.0, 0.0], [0.0, 12.012, 0.0], [0.0, 0.0, 34.212]], "sites_fractional": [["In", 0.9863, 0.9785, 0.4279], ["In", 0.243, 0.291, 0.4388], ["In", 0.0175, 0.5071, 0.4353], ["In", 0.2401, 0.75, 0.4205], ["In", 0.4792, 0.976, 0.4275], ["In", 0.7744, 0.3247, 0.4641], ["In", 0.4886, 0.498, 0.4384], ["In", 0.7394, 0.8225, 0.4568], ["P", 0.118, 0.3728, 0.3881], ["As", 0.3681, 0.1396, 0.396], ["P", 0.1118, 0.8671, 0.3815], ["As", 0.3888, 0.6282, 0.3883], ["P", 0.6232, 0.3717, 0.4015], ["As", 0.8627, 0.1404, 0.4013], ["P", 0.6348, 0.8773, 0.3917], ["As", 0.8617, 0.6321, 0.4032], ["In", 0.9935, 0.2376, 0.3509], ["In", 0.2467, 0.005, 0.351], ["In", 0.9852, 0.7292, 0.3496], ["In", 0.2477, 0.501, 0.3495], ["In", 0.5088, 0.2535, 0.3528], ["In", 0.7552, 0.0115, 0.352], ["In", 0.5151, 0.7566, 0.3481], ["In", 0.7455, 0.4987, 0.356], ["P", 0.125, 0.125, 0.3072], ["As", 0.375, 0.375, 0.3072], ["P", 0.125, 0.625, 0.3072], ["As", 0.375, 0.875, 0.3072], ["P", 0.625, 0.125, 0.3072], ["As", 0.875, 0.375, 0.3072], ["P", 0.625, 0.625, 0.3072], ["As", 0.875, 0.875, 0.3072], ["In", 0.004, 0.0, 0.2633], ["In", 0.246, 0.25, 0.2633], ["In", 0.004, 0.5, 0.2633], ["In", 0.246, 0.75, 0.2633], ["In", 0.504, 0.0, 0.2633], ["In", 0.746, 0.25, 0.2633], ["In", 0.504, 0.5, 0.2633], ["In", 0.746, 0.75, 0.2633], ["P", 0.125, 0.375, 0.2194], ["As", 0.375, 0.125, 0.2194], ["P", 0.125, 0.875, 0.2194], ["As", 0.375, 0.625, 0.2194], ["P", 0.625, 0.375, 0.2194], ["As", 0.875, 0.125, 0.2194], ["P", 0.625, 0.875, 0.2194], ["As", 0.875, 0.625, 0.2194], ["In", 0.004, 0.25, 0.1755], ["In", 0.246, 0.0, 0.1755], ["In", 0.004, 0.75, 0.1755], ["In", 0.246, 0.5, 0.1755], ["In", 0.504, 0.25, 0.1755], ["In", 0.746, 0.0, 0.1755], ["In", 0.504, 0.75, 0.1755], ["In", 0.746, 0.5, 0.1755], ["P", 0.125, 0.125, 0.1317], ["As", 0.375, 0.375, 0.1317], ["P", 0.125, 0.625, 0.1317], ["As", 0.375, 0.875, 0.1317], ["P", 0.625, 0.125, 0.1317], ["As", 0.875, 0.375, 0.1317], ["P", 0.625, 0.625, 0.1317], ["As", 0.875, 0.875, 0.1317], ["In", 0.0036, 0.0003, 0.0865], ["In", 0.2597, 0.2364, 0.0899], ["In", 0.0098, 0.4954, 0.0875], ["In", 0.2384, 0.7514, 0.0883], ["In", 0.516, 0.991, 0.0893], ["In", 0.7635, 0.235, 0.0873], ["In", 0.5003, 0.5042, 0.0889], ["In", 0.7515, 0.7486, 0.0869], ["P", 0.1331, 0.3557, 0.0477], ["As", 0.4067, 0.1264, 0.0459], ["P", 0.1137, 0.8657, 0.0456], ["As", 0.3636, 0.615, 0.0415], ["P", 0.6454, 0.3856, 0.0518], ["As", 0.8736, 0.1092, 0.0334], ["P", 0.6286, 0.8703, 0.0405], ["As", 0.9043, 0.6404, 0.044], ["In", 0.0294, 0.2321, 0.9978], ["In", 0.2599, 0.9884, 0.0193], ["In", 0.0082, 0.7095, 0.976], ["In", 0.2862, 0.4357, 0.0053], ["In", 0.559, 0.2558, 0.0058], ["In", 0.7708, 0.9391, 0.9875], ["In", 0.4786, 0.7639, 0.0019], ["In", 0.742, 0.5355, 0.0123], ["N", 0.3616, 0.3352, 0.9052], ["Si", 0.3899, 0.6949, 0.892], ["Si", 0.0686, 0.4406, 0.9342], ["O", 0.9759, 0.5116, 0.576], ["Si", 0.5922, 0.9845, 0.5098], ["O", 0.7005, 0.5188, 0.5368], ["O", 0.0222, 0.6067, 0.8451], ["O", 0.0242, 0.9093, 0.6246], ["O", 0.322, 0.4492, 0.4539], ["O", 0.1067, 0.1481, 0.5173], ["Si", 0.4327, 0.454, 0.8938], ["O", 0.4812, 0.7013, 0.9288], ["O", 0.0352, 0.4445, 0.647], ["Si", 0.0356, 0.0273, 0.7441], ["O", 0.5744, 0.8915, 0.8745], ["Si", 0.2236, 0.5187, 0.4774], ["Si", 0.963, 0.6086, 0.8023], ["O", 0.5036, 0.1519, 0.6857], ["Si", 0.2358, 0.1025, 0.94], ["O", 0.5705, 0.2978, 0.7933], ["Si", 0.5066, 0.9765, 0.597], ["O", 0.7287, 0.3817, 0.9046], ["Si", 0.0847, 0.1982, 0.617], ["Si", 0.2195, 0.102, 0.6845], ["O", 0.1144, 0.7353, 0.7108], ["Si", 0.5611, 0.5552, 0.6596], ["Si", 0.1126, 0.8164, 0.6127], ["Si", 0.2536, 0.8489, 0.9436], ["O", 0.4808, 0.2355, 0.5479], ["O", 0.3275, 0.0166, 0.6911], ["Si", 0.5363, 0.8195, 0.8366], ["Si", 0.6162, 0.1281, 0.661], ["N", 0.5372, 0.0219, 0.552], ["N", 0.7585, 0.0227, 0.8606], ["O", 0.2931, 0.7759, 0.9061], ["Si", 0.9362, 0.0025, 0.612], ["O", 0.7258, 0.9487, 0.5156], ["O", 0.9002, 0.8635, 0.4574], ["Si", 0.6832, 0.2554, 0.9099], ["Si", 0.2654, 0.3217, 0.7349], ["Si", 0.7249, 0.3577, 0.6374], ["O", 0.7753, 0.9312, 0.7845], ["Si", 0.8627, 0.0895, 0.8851], ["O", 0.368, 0.1357, 0.9429], ["O", 0.5829, 0.6177, 0.7014], ["Si", 0.2209, 0.3276, 0.9101], ["Si", 0.3209, 0.1469, 0.6071], ["Si", 0.0275, 0.3771, 0.763], ["O", 0.1675, 0.6165, 0.4498], ["O", 0.8746, 0.0374, 0.6513], ["O", 0.8087, 0.5021, 0.9605], ["O", 0.3502, 0.4208, 0.5648], ["O", 0.0144, 0.2315, 0.6561], ["O", 0.1719, 0.1154, 0.9822], ["N", 0.2043, 0.14, 0.6365], ["O", 0.6529, 0.2436, 0.6402], ["O", 0.8357, 0.3516, 0.6637], ["Si", 0.6717, 0.4033, 0.5578], ["O", 0.6157, 0.5737, 0.776], ["Si", 0.2244, 0.7366, 0.6829], ["N", 0.89, 0.833, 0.9645], ["Si", 0.4, 0.1158, 0.7126], ["Si", 0.6272, 0.6171, 0.5146], ["O", 0.6565, 0.4635, 0.654], ["Si", 0.2997, 0.5456, 0.5626], ["O", 0.1022, 0.3137, 0.5918], ["O", 0.4754, 0.7356, 0.7638], ["Si", 0.3374, 0.5235, 0.6929], ["O", 0.7108, 0.6836, 0.4872], ["Si", 0.1104, 0.7752, 0.7563], ["Si", 0.2334, 0.9511, 0.4722], ["O", 0.8236, 0.1397, 0.7966], ["O", 0.6242, 0.2299, 0.8679], ["O", 0.0791, 0.9058, 0.7575], ["O", 0.6617, 0.3057, 0.524], ["N", 0.0433, 0.5775, 0.9318], ["O", 0.6695, 0.5953, 0.9101], ["O", 0.9512, 0.1523, 0.8559], ["Si", 0.9795, 0.625, 0.8899], ["Si", 0.524, 0.6169, 0.744], ["Si", 0.9671, 0.3502, 0.6719], ["N", 0.1717, 0.5411, 0.5844], ["Si", 0.4997, 0.708, 0.5879], ["O", 0.3567, 0.5639, 0.8859], ["Si", 0.0558, 0.6218, 0.5717], ["O", 0.5547, 0.4081, 0.5829], ["Si", 0.8212, 0.0226, 0.6936], ["Si", 0.8957, 0.8542, 0.9159], ["O", 0.0406, 0.1015, 0.7839], ["Si", 0.4315, 0.2561, 0.9407], ["Si", 0.949, 0.174, 0.8085], ["O", 0.1992, 0.4041, 0.9523], ["O", 0.4242, 0.2239, 0.8315], ["O", 0.4405, 0.4934, 0.6641], ["O", 0.182, 0.8347, 0.4914], ["O", 0.1169, 0.4351, 0.4802], ["O", 0.8948, 0.0929, 0.5203], ["O", 0.0115, 0.7163, 0.7798], ["O", 0.7144, 0.1361, 0.5592], ["O", 0.4414, 0.7335, 0.8512], ["Si", 0.5399, 0.2965, 0.84], ["O", 0.353, 0.8725, 0.977], ["O", 0.0353, 0.9391, 0.5326], ["Si", 0.6912, 0.9317, 0.893], ["O", 0.2618, 0.4169, 0.7017], ["O", 0.8636, 0.5544, 0.8872], ["Si", 0.1085, 0.8261, 0.5308], ["O", 0.5762, 0.6968, 0.5493], ["O", 0.1418, 0.0252, 0.4507], ["N", 0.4448, 0.1051, 0.7602], ["O", 0.7232, 0.7436, 0.7519], ["N", 0.2846, 0.2013, 0.7116], ["O", 0.7965, 0.1784, 0.9143], ["O", 0.7612, 0.3755, 0.592], ["O", 0.7127, 0.1015, 0.6934], ["Si", 0.5294, 0.0009, 0.7775], ["O", 0.2072, 0.8129, 0.6455], ["O", 0.4997, 0.4859, 0.9341], ["O", 0.5526, 0.9, 0.4765], ["O", 0.9115, 0.0476, 0.7273], ["O", 0.6792, 0.9786, 0.9371], ["O", 0.7791, 0.8981, 0.7047], ["O", 0.1835, 0.1979, 0.9118], ["Si", 0.3472, 0.7151, 0.7491], ["N", 0.0115, 0.1049, 0.5888], ["O", 0.4907, 0.8403, 0.5988], ["O", 0.1572, 0.3402, 0.7624], ["O", 0.2684, 0.1635, 0.5644], ["O", 0.5928, 0.9317, 0.743], ["O", 0.3264, 0.7848, 0.7089], ["O", 0.0369, 0.7053, 0.6085], ["O", 0.9282, 0.9885, 0.9081], ["O", 0.6443, 0.748, 0.8225], ["O", 0.0034, 0.5027, 0.7769], ["O", 0.395, 0.2601, 0.615], ["O", 0.7777, 0.8276, 0.8943], ["Si", 0.243, 0.1477, 0.5189], ["O", 0.5272, 0.5568, 0.4914], ["O", 0.8262, 0.6186, 0.8042], ["O", 0.478, 0.9095, 0.8074], ["O", 0.226, 0.9745, 0.9265], ["O", 0.9923, 0.3494, 0.9557], ["O", 0.3743, 0.3257, 0.7631], ["O", 0.6185, 0.0711, 0.8026], ["O", 0.1098, 0.0602, 0.7065], ["O", 0.2906, 0.2422, 0.4916], ["O", 0.3272, 0.8943, 0.4437], ["Si", 0.7062, 0.6678, 0.7908], ["O", 0.5958, 0.0261, 0.6303], ["O", 0.2749, 0.5738, 0.5165], ["O", 0.4026, 0.3205, 0.9829], ["O", 0.5141, 0.4204, 0.8581], ["O", 0.3811, 0.6432, 0.5797], ["O", 0.2348, 0.7415, 0.7746], ["Si", 0.7709, 0.5049, 0.916], ["O", 0.9781, 0.7608, 0.8963], ["O", 0.6004, 0.1153, 0.4916], ["Si", 0.5687, 0.6014, 0.9401], ["O", 0.9831, 0.3617, 0.7185], ["Si", 0.5977, 0.1747, 0.5358], ["O", 0.9666, 0.3016, 0.7958], ["Si", 0.7172, 0.8758, 0.7458], ["Si", 0.075, 0.4433, 0.6011], ["Si", 0.7457, 0.0396, 0.8117], ["O", 0.1786, 0.8333, 0.5716], ["Si", 0.4506, 0.2326, 0.7841], ["O", 0.2563, 0.611, 0.6706], ["Si", 0.0172, 0.0732, 0.5394], ["O", 0.2905, 0.0247, 0.5063], ["O", 0.1548, 0.7895, 0.9651], ["Si", 0.7924, 0.0354, 0.5444], ["N", 0.3849, 0.5779, 0.7364], ["O", 0.0507, 0.7015, 0.5326], ["Si", 0.4435, 0.3325, 0.5782], ["O", 0.8426, 0.9637, 0.5806], ["N", 0.5742, 0.2426, 0.9434], ["O", 0.3893, 0.0333, 0.611], ["O", 0.1188, 0.3956, 0.8903], ["O", 0.558, 0.6456, 0.6249], ["O", 0.6016, 0.6279, 0.985]]}, "structure_after_r2scan": {"lattice_angstrom": [[12.012, 0.0, 0.0], [0.0, 12.012, 0.0], [0.0, 0.0, 34.212]], "sites_fractional": [["In", 0.9839, 0.9814, 0.4319], ["In", 0.2247, 0.3055, 0.4427], ["In", 0.017, 0.5209, 0.4324], ["In", 0.2361, 0.7605, 0.4225], ["In", 0.4664, 0.9795, 0.426], ["In", 0.7087, 0.266, 0.4611], ["In", 0.4781, 0.5089, 0.4435], ["In", 0.7267, 0.8353, 0.457], ["P", 0.1156, 0.3812, 0.3874], ["As", 0.3569, 0.1463, 0.3982], ["P", 0.1056, 0.8743, 0.3829], ["As", 0.3853, 0.6354, 0.3907], ["P", 0.6123, 0.3794, 0.4052], ["As", 0.8592, 0.145, 0.4048], ["P", 0.6254, 0.8808, 0.3918], ["As", 0.8558, 0.6396, 0.4045], ["In", 0.9936, 0.242, 0.3513], ["In", 0.2469, 0.0065, 0.3512], ["In", 0.986, 0.7306, 0.3501], ["In", 0.2517, 0.5056, 0.3496], ["In", 0.5019, 0.2465, 0.3535], ["In", 0.7501, 0.0111, 0.3527], ["In", 0.5133, 0.7555, 0.3477], ["In", 0.7513, 0.5028, 0.3562], ["P", 0.125, 0.125, 0.3072], ["As", 0.375, 0.375, 0.3072], ["P", 0.125, 0.625, 0.3072], ["As", 0.375, 0.875, 0.3072], ["P", 0.625, 0.125, 0.3072], ["As", 0.875, 0.375, 0.3072], ["P", 0.625, 0.625, 0.3072], ["As", 0.875, 0.875, 0.3072], ["In", 0.004, 0.0, 0.2633], ["In", 0.246, 0.25, 0.2633], ["In", 0.004, 0.5, 0.2633], ["In", 0.246, 0.75, 0.2633], ["In", 0.504, 0.0, 0.2633], ["In", 0.746, 0.25, 0.2633], ["In", 0.504, 0.5, 0.2633], ["In", 0.746, 0.75, 0.2633], ["P", 0.125, 0.375, 0.2194], ["As", 0.375, 0.125, 0.2194], ["P", 0.125, 0.875, 0.2194], ["As", 0.375, 0.625, 0.2194], ["P", 0.625, 0.375, 0.2194], ["As", 0.875, 0.125, 0.2194], ["P", 0.625, 0.875, 0.2194], ["As", 0.875, 0.625, 0.2194], ["In", 0.004, 0.25, 0.1755], ["In", 0.246, 0.0, 0.1755], ["In", 0.004, 0.75, 0.1755], ["In", 0.246, 0.5, 0.1755], ["In", 0.504, 0.25, 0.1755], ["In", 0.746, 0.0, 0.1755], ["In", 0.504, 0.75, 0.1755], ["In", 0.746, 0.5, 0.1755], ["P", 0.125, 0.125, 0.1317], ["As", 0.375, 0.375, 0.1317], ["P", 0.125, 0.625, 0.1317], ["As", 0.375, 0.875, 0.1317], ["P", 0.625, 0.125, 0.1317], ["As", 0.875, 0.375, 0.1317], ["P", 0.625, 0.625, 0.1317], ["As", 0.875, 0.875, 0.1317], ["In", 0.9999, 0.0037, 0.0865], ["In", 0.2557, 0.2403, 0.0893], ["In", 0.0057, 0.4997, 0.0877], ["In", 0.235, 0.7546, 0.0881], ["In", 0.5123, 0.9946, 0.0891], ["In", 0.7584, 0.2403, 0.0866], ["In", 0.4975, 0.5068, 0.0879], ["In", 0.747, 0.7523, 0.0868], ["P", 0.1269, 0.3605, 0.0476], ["As", 0.4006, 0.1279, 0.0452], ["P", 0.1062, 0.8667, 0.0458], ["As", 0.3578, 0.619, 0.0412], ["P", 0.6405, 0.388, 0.0488], ["As", 0.8686, 0.1147, 0.0338], ["P", 0.6221, 0.8726, 0.0402], ["As", 0.9015, 0.6471, 0.0444], ["In", 0.0203, 0.2418, 0.9975], ["In", 0.249, 0.9937, 0.0192], ["In", 0.9897, 0.7123, 0.9738], ["In", 0.2768, 0.4424, 0.0044], ["In", 0.5454, 0.2569, 0.0043], ["In", 0.7622, 0.9493, 0.9882], ["In", 0.4679, 0.7712, 0.0016], ["In", 0.735, 0.5446, 0.0118], ["N", 0.3475, 0.3457, 0.9044], ["Si", 0.3768, 0.7075, 0.8927], ["Si", 0.0554, 0.4505, 0.9331], ["O", 0.9583, 0.5349, 0.5797], ["Si", 0.5864, 0.0072, 0.5104], ["O", 0.6929, 0.5411, 0.5382], ["O", 0.0089, 0.6224, 0.8433], ["O", 0.01, 0.9344, 0.6297], ["O", 0.3125, 0.4597, 0.4576], ["O", 0.0933, 0.166, 0.5178], ["Si", 0.4178, 0.4663, 0.8941], ["O", 0.4668, 0.7113, 0.9301], ["O", 0.0196, 0.466, 0.6498], ["Si", 0.0166, 0.0533, 0.7449], ["O", 0.56, 0.9102, 0.877], ["Si", 0.2127, 0.5303, 0.4794], ["Si", 0.9457, 0.6304, 0.8014], ["O", 0.4831, 0.1751, 0.6866], ["Si", 0.2238, 0.111, 0.9408], ["O", 0.5593, 0.3206, 0.7928], ["Si", 0.4902, 0.003, 0.5966], ["O", 0.7233, 0.3997, 0.9161], ["Si", 0.0705, 0.2229, 0.6185], ["Si", 0.2025, 0.1259, 0.6865], ["O", 0.0962, 0.7635, 0.7114], ["Si", 0.5428, 0.5818, 0.6613], ["Si", 0.0951, 0.8407, 0.6154], ["Si", 0.2376, 0.8552, 0.9445], ["O", 0.4697, 0.2631, 0.5473], ["O", 0.3099, 0.0397, 0.6925], ["Si", 0.5214, 0.8405, 0.8387], ["Si", 0.5964, 0.1545, 0.6621], ["N", 0.5226, 0.0515, 0.5507], ["N", 0.745, 0.0406, 0.8623], ["O", 0.2784, 0.7867, 0.9062], ["Si", 0.9239, 0.0274, 0.6153], ["O", 0.7162, 0.9732, 0.5195], ["O", 0.8863, 0.8757, 0.4614], ["Si", 0.6763, 0.2737, 0.9116], ["Si", 0.2495, 0.343, 0.7385], ["Si", 0.7081, 0.3837, 0.6392], ["O", 0.7614, 0.9549, 0.7854], ["Si", 0.8513, 0.1055, 0.8864], ["O", 0.3561, 0.1431, 0.9413], ["O", 0.565, 0.6428, 0.7031], ["Si", 0.2073, 0.3358, 0.9099], ["Si", 0.3058, 0.1719, 0.6086], ["Si", 0.0099, 0.3984, 0.7646], ["O", 0.1589, 0.6264, 0.4502], ["O", 0.8571, 0.0662, 0.6529], ["O", 0.8111, 0.5543, 0.9599], ["O", 0.3359, 0.4457, 0.5678], ["O", 0.9952, 0.2535, 0.6565], ["O", 0.1639, 0.1263, 0.9836], ["N", 0.1909, 0.1678, 0.6386], ["O", 0.6331, 0.2716, 0.6423], ["O", 0.8179, 0.3775, 0.666], ["Si", 0.6637, 0.4248, 0.5583], ["O", 0.5982, 0.5985, 0.7775], ["Si", 0.2074, 0.7583, 0.6843], ["N", 0.8813, 0.8455, 0.9645], ["Si", 0.3826, 0.1372, 0.7149], ["Si", 0.6105, 0.633, 0.5168], ["O", 0.6395, 0.492, 0.6536], ["Si", 0.2824, 0.5694, 0.5648], ["O", 0.0868, 0.3382, 0.5932], ["O", 0.4574, 0.761, 0.7652], ["Si", 0.3205, 0.5453, 0.6954], ["O", 0.6827, 0.6978, 0.4853], ["Si", 0.0918, 0.8016, 0.7571], ["Si", 0.2242, 0.9614, 0.4759], ["O", 0.8072, 0.1635, 0.7991], ["O", 0.6324, 0.2635, 0.8665], ["O", 0.0581, 0.9315, 0.7587], ["O", 0.6573, 0.3247, 0.5238], ["N", 0.0326, 0.5871, 0.9288], ["O", 0.6528, 0.6067, 0.9096], ["O", 0.9388, 0.1698, 0.8572], ["Si", 0.9667, 0.6382, 0.8881], ["Si", 0.5059, 0.642, 0.7459], ["Si", 0.9497, 0.3711, 0.6738], ["N", 0.1547, 0.5654, 0.5868], ["Si", 0.4828, 0.7325, 0.5886], ["O", 0.3432, 0.5769, 0.8859], ["Si", 0.0372, 0.6454, 0.5751], ["O", 0.5443, 0.4308, 0.5819], ["Si", 0.8026, 0.0491, 0.6951], ["Si", 0.884, 0.8683, 0.9159], ["O", 0.0243, 0.1286, 0.7843], ["Si", 0.4187, 0.2642, 0.939], ["Si", 0.933, 0.1975, 0.8103], ["O", 0.1859, 0.4146, 0.9516], ["O", 0.4236, 0.24, 0.834], ["O", 0.4234, 0.5181, 0.6659], ["O", 0.1628, 0.8491, 0.4939], ["O", 0.1077, 0.4432, 0.4796], ["O", 0.8781, 0.1221, 0.5237], ["O", 0.9935, 0.7397, 0.7799], ["O", 0.6993, 0.1596, 0.5638], ["O", 0.43, 0.7499, 0.8526], ["Si", 0.5369, 0.3181, 0.8401], ["O", 0.3385, 0.878, 0.9776], ["O", 0.0139, 0.9617, 0.5321], ["Si", 0.6783, 0.9491, 0.8947], ["O", 0.25, 0.4356, 0.7044], ["O", 0.8491, 0.569, 0.8849], ["Si", 0.0865, 0.8478, 0.5328], ["O", 0.5621, 0.7153, 0.5509], ["O", 0.1389, 0.0372, 0.452], ["N", 0.4308, 0.1259, 0.762], ["O", 0.7083, 0.7671, 0.7526], ["N", 0.2661, 0.2214, 0.7156], ["O", 0.7881, 0.1946, 0.9161], ["O", 0.7483, 0.3951, 0.5937], ["O", 0.6922, 0.1257, 0.6942], ["Si", 0.514, 0.0215, 0.78], ["O", 0.1947, 0.8322, 0.646], ["O", 0.4829, 0.4961, 0.935], ["O", 0.551, 0.9255, 0.4763], ["O", 0.8921, 0.0763, 0.7287], ["O", 0.6684, 0.9944, 0.9391], ["O", 0.7625, 0.9238, 0.7057], ["O", 0.1693, 0.2064, 0.913], ["Si", 0.3295, 0.7391, 0.7506], ["N", 0.0, 0.1265, 0.5906], ["O", 0.4778, 0.867, 0.5968], ["O", 0.1408, 0.3663, 0.7652], ["O", 0.2523, 0.1888, 0.5659], ["O", 0.5769, 0.9534, 0.7452], ["O", 0.3102, 0.8062, 0.7098], ["O", 0.0185, 0.7304, 0.6114], ["O", 0.9165, 0.0029, 0.9086], ["O", 0.6304, 0.7734, 0.8232], ["O", 0.9821, 0.526, 0.7747], ["O", 0.3858, 0.2818, 0.6152], ["O", 0.7641, 0.8441, 0.8953], ["Si", 0.2297, 0.1606, 0.521], ["O", 0.5094, 0.5636, 0.4974], ["O", 0.8096, 0.6415, 0.8048], ["O", 0.4614, 0.9314, 0.8102], ["O", 0.209, 0.9822, 0.9288], ["O", 0.9783, 0.3649, 0.9572], ["O", 0.3571, 0.3446, 0.7673], ["O", 0.6034, 0.0913, 0.8051], ["O", 0.0904, 0.0831, 0.7067], ["O", 0.2852, 0.247, 0.4921], ["O", 0.3209, 0.9, 0.4496], ["Si", 0.6903, 0.6919, 0.7915], ["O", 0.5775, 0.0556, 0.6296], ["O", 0.2564, 0.591, 0.5183], ["O", 0.39, 0.325, 0.9821], ["O", 0.5032, 0.4388, 0.859], ["O", 0.3631, 0.6702, 0.5801], ["O", 0.2163, 0.7685, 0.7754], ["Si", 0.7622, 0.5283, 0.9174], ["O", 0.9637, 0.7735, 0.8957], ["O", 0.6005, 0.1431, 0.4926], ["Si", 0.5541, 0.61, 0.9406], ["O", 0.9672, 0.3741, 0.7204], ["Si", 0.5835, 0.1939, 0.5395], ["O", 0.9499, 0.3263, 0.7987], ["Si", 0.7019, 0.8994, 0.747], ["Si", 0.059, 0.4669, 0.6039], ["Si", 0.7312, 0.0609, 0.8136], ["O", 0.1557, 0.8609, 0.5735], ["Si", 0.4391, 0.2527, 0.7862], ["O", 0.2356, 0.6306, 0.6736], ["Si", 0.0021, 0.0958, 0.5411], ["O", 0.2739, 0.0341, 0.5117], ["O", 0.1405, 0.7916, 0.9655], ["Si", 0.7797, 0.0603, 0.5488], ["N", 0.3676, 0.6018, 0.7384], ["O", 0.0292, 0.7236, 0.5358], ["Si", 0.4311, 0.3575, 0.5788], ["O", 0.8317, 0.9862, 0.5837], ["N", 0.5609, 0.2518, 0.9412], ["O", 0.3719, 0.0562, 0.6101], ["O", 0.1035, 0.4003, 0.8898], ["O", 0.5366, 0.6738, 0.627], ["O", 0.5894, 0.6329, 0.9854]]}, "definitions": "The barrier for holes is the channel's valence edge less the insulator's, and that for electrons is the insulator's conduction edge less the channel's. By our own rule, the glass's valence edge passes over one filled level for every 20 anions, which in oxides usually puts it 0.2 to 0.7 eV under the highest, and with nitrogen can put it further. Its conduction edge passes over up to as many empty levels that are spread over fewer than ten atoms.", "run_times": ["r²SCAN and HSE06 on the channel's crystal in our DFT code (8 atoms): 118 s on 16 vCPUs (AMD EPYC).", "melt, quench and vibrations of the glass with PET-MAD, 6 runs (119 atoms): 1,652 to 2,579 s each on 4 vCPUs (AMD EPYC).", "r²SCAN relaxation of the glass in our DFT code, 6 runs (119 atoms): 101 to 241 s each on 16 vCPUs (AMD EPYC, Intel Xeon).", "levels of the glass in our DFT code, once with HSE06 and twice with dielectric-dependent PBE0, 6 runs (119 atoms): 208 to 285 s each on 16 vCPUs (AMD EPYC).", "melt and quench of the insulator on the channel with PET-MAD, 10 runs (268 atoms): 593 to 1,641 s each on 16 vCPUs (AMD EPYC, Intel Xeon).", "r²SCAN relaxation of the stack in our DFT code, 10 runs (268 atoms): 239 to 517 s each on 16 vCPUs (AMD EPYC, Intel Xeon)."]}